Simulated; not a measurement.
{"formula": "SrZrO3", "space_group": "Pnma", "property": "relaxed structure and ground state", "method": {"name": "B3LYP", "program": "dft", "in_general": "The crystal is relaxed with density functional theory in a plane-wave PAW code, using B3LYP, a hybrid functional that was fitted to molecules, with a fifth of exact exchange, with spin. DFT starts from a learned potential's guess (PET-MAD or PET-OMat) where that lies near the starting structure, and from the starting structure too where the guess goes far. A few collinear magnetic orders are tried wherever a moment survives, and the relaxation keeps the starting symmetry unless such an order lowers it. All this is at 0 K, for perfectly ordered crystals, without zero-point energy, spin–orbit coupling, a Hubbard U or long-range dispersion forces. Here r²SCAN relaxes each crystal first and searches its magnetic orders. B3LYP then relaxes it again on a coarser k-mesh, and its energy is corrected to the usual mesh by the change that r²SCAN shows between the two. In HSE06, where we tested it, that leaves an error of about 2 meV per atom in an insulator, and up to 20 in a metal. Where both functionals give a crystal no moments and a gap of over 0.15 eV, and r²SCAN shows that the coarser mesh displaces its structure, that is corrected in the same way."}, "values": {"volume_Å3_per_atom": 14.14, "density_g_per_cm3": 5.33, "formation_energy_eV_per_atom": -3.612, "band_gap_eV": 5.61, "least_direct_gap_eV": 5.64, "magnetic_order": "none"}, "structure": {"cell": {"a": 5.879, "b": 8.259, "c": 5.823}, "sites": [["Sr", "4c", 0.0307, 0.25, 0.4933], ["Zr", "4a", 0, 0, 0], ["O", "4c", 0.4809, 0.25, 0.5738], ["O", "8d", 0.2153, 0.5389, 0.715]], "relaxed_in": "B3LYP", "starting_structure": "a measured one from the Crystallography Open Database", "before_relaxation": {"space_group": "Pnma", "cell": {"a": 5.811, "b": 8.196, "c": 5.791}, "sites": [["Sr", "4c", 0.0242, 0.25, 0.496], ["Zr", "4a", 0, 0, 0], ["O", "4c", 0.488, 0.25, 0.589], ["O", "8d", 0.208, 0.525, 0.7197]]}}, "measured": ["Measured at an unlisted temperature: a = 5.811 Å, b = 8.196 Å and c = 5.791 Å (Cavalcante et al., Solid State Sciences 9, 1020, 2007; COD 1528398). The relaxed volume is 2.5% larger. In the measured cell, the relaxed fractional coordinates put every atom within 0.13 Å of its measured place."], "notes_on_the_results": {"notes": ["Relaxed SrZrO₃: space group Pnma, 20 atoms in the primitive cell, 14.14 Å³ per atom, 5.33 g/cm³", "Neighbours: Sr has 10 O at 2.54 to 3.32 Å [2 more O at 3.47 Å]. Zr has 6 O at 2.11 Å [ZrO₆ octahedron]. O1 has 2 Zr at 2.11 Å (156° apart) and 4 Sr (2 at 2.54 to 2.69 and 2 at 3.27 to 3.32 Å). O2 has 2 Zr at 2.11 Å (156° apart) and 3 Sr (1 at 2.57, 1 at 2.81 and 1 at 2.92 Å). The shortest Sr–Zr distance is 3.45 Å.", "Formation energy: −3.612 eV per atom, from fcc Sr (space group Fm-3m), hcp Zr (space group P6_3/mmc) and O₂ molecules.", "Magnetism: no moments.", "r²SCAN had relaxed the crystal to 13.89 Å³ per atom.", "Band gap (B3LYP): 5.61 eV, indirect, from the zone-boundary point k = (0.5, 0, 0.5) to Γ. The least direct gap is 5.64 eV, at Γ. On this structure r²SCAN's gap is 4.23 eV, from a point near k = (0.03, 0.09, 0.12) to Γ, and its least direct gap is 4.25 eV. Here k is in the reciprocal axes of the conventional cell."]}, "run_times": {"this_calculation": ["r²SCAN single point, 4 runs (20 atoms): from 6 s (18 k-points) to 18 s (36 k-points, spin-polarised) on 4 vCPUs, summing to 53 s.", "r²SCAN relaxation (20 atoms, 36 k-points, 4 steps): 3 s on one H100 GPU.", "B3LYP relaxation (20 atoms, 18 k-points, 5 steps): 69 s on 16 vCPUs (Intel Xeon).", "r²SCAN single point with band energies, 2 runs (20 atoms, 36 k-points): 6 s (bands at 41 k-points) and 11 s (bands at 73 k-points) on 16 vCPUs (AMD EPYC).", "r²SCAN single point with band energies (20 atoms, 36 k-points, bands at 15 k-points): 8 s on 4 vCPUs (AMD EPYC).", "B3LYP single point with band energies (20 atoms, 24 k-points, bands at 4 k-points): 18 s on 16 vCPUs (AMD EPYC).", "Together these used 32 vCPU-minutes and 3 s of an H100."]}}